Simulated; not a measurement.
{"property": "charge levels of a point defect", "host": "germanium", "formula": "Ge", "space_group": "Fd-3m", "defect": "In on a site of Ge", "symbol": "In_Ge", "method": "The defects' values and the gaps are calculated by DFT, and not measured. The main ones are the hybrid HSE06's, with r²SCAN's beside them where those were obtained. The program is the DFT code, a plane-wave PAW code, at 420 eV, with one mean-value k-point in each supercell. In every functional the cell is held at r²SCAN's lattice, and the host's sites and the distances between them are r²SCAN's. At each charge r²SCAN relaxed many starts in the small cell (sites, bonds made or broken, spins and random moves), and the best of those in the main cell. HSE06 then relaxed the best few at the charges that might be stable, with further starts where a carrier might settle on one atom. In the main cell the lowest states' energies add r²SCAN's change from that k-point to a 2×2×2 mesh. Charged cells have Kumagai and Oba's correction (Phys. Rev. B 89, 195205), by our own code, with the static permittivity. Band edges are the perfect crystal's in the same functional, a hybrid's from a coarse mesh plus r²SCAN's change to a fine one, and they aren't shifted to the measured gap. As a check of the size, r²SCAN's lowest structures were relaxed again in the large cell. There is no spin–orbit coupling, dispersion term or vibrational energy. Each run's spin is collinear and fixed. Open shells with no net spin were tried only on dangling bonds in a covalent crystal, or where some moments had turned over by themselves. Holes on separate anions were mostly tried only with parallel spins, so their net spin is undecided.", "known_error": "Against 60 measured levels of pairs, most of them in Si and none a deep one in an oxide, this method's HSE06 missed by 0.09 eV on average and by at most 0.42, so close levels or spins may be in the wrong order, and 14 of the 60 came out metastable or at or beyond a band's edge. Against 18 measured binding energies HSE06 missed by 0.21 eV on average and by at most 0.74, nearly always binding too strongly. Other functionals' values weren't checked against measurements. Levels in wide-gap oxides and nitrides are probably less sure, since they move with the share of exact exchange. The large cell moved about 95% of r²SCAN's levels and bindings by 0.09 eV or less, though it tends to move a layered host's further. Searching 61 defects again, with three times the random moves, found a lower state in HSE06 for 5 of them, by 0.2 to 0.5 eV, and at 7 of 183 stable charges.", "definitions": "Each charge has the lowest sites, shape and spin that were found for it, so a level may join states on unlike sites. Levels are thermodynamic. Stable charges, structures and unlabelled values are HSE06's. A level at or just beyond an edge is of a localised state, and may lie inside the real gap, above all where HSE06's is too narrow. Another functional's values are for the same charges, from its own valence band, and may lie outside its own gap. They're left out where no such state was obtained in it, or its lowest isn't counted. A state isn't counted if a carrier has over 30% of its weight spread on the far half of the atoms, so shallow, hydrogen-like levels are missing, and such a donor or acceptor shows as charged across the gap. Nor is one in which the host breaks down at an extreme charge, by joining its anions with more holes than the parts bring or by further atoms leaving their sites, though most that have a milder charge's shape do count, as do most pairs with v_O at +2. Such states weren't searched in full. A state's energy is its cell's less the perfect cell's, with its electrons exchanged at the valence band's top and no reservoir for its atoms. Its nearest atoms are in Å from its middle. An atom's moment is the spin in its share of the cell, which can be a neighbour's dangling bond's. A small v is a vacancy.", "notes_with_values_in_HSE06_unless_they_name_another_method": [], "band_gap_eV": {"HSE06": 0.75, "r2SCAN": 0.35}, "stable_charges_in_HSE06": [-1], "charge_transition_levels": [], "states": [{"method": "HSE06, with r²SCAN's change to the finer mesh in its energy", "charge": -1, "stable_for_fermi_levels_eV": [0.0, 0.75], "net_spin_μB": 0, "structure": "One In lies on a 4-fold site of Ge, with 4 Ge at 2.56 Å.", "energy_eV": {"HSE06": -1304.906}, "of_which_Kumagai_Oba_correction_eV": 0.055, "nearest_atoms": ["In 0.00 0.00 0.00", "Ge 1.47 1.47 1.48", "Ge -1.48 1.47 -1.47", "Ge 1.47 -1.48 -1.47", "Ge -1.48 -1.48 1.48"]}], "search": {"charges_tried": [-3, -2, -1, 0, 1], "r2SCAN_relaxations_in_the_small_cell": 184, "r2SCAN_relaxations_in_the_main_cell": 5, "HSE06_relaxations": 1}, "host_crystal": {"lattice": "relaxed in r²SCAN", "primitive_cell_Å": ["0.0000 2.8377 -2.8377", "-2.8373 -2.8377 0.0000", "0.0000 2.8377 2.8377"], "atoms_Å": ["Ge -2.1280 0.7094 -2.1283", "Ge -0.7093 2.1283 2.1283"], "static_permittivity_in_r2SCAN_xx_yy_zz": [17.6, 17.6, 17.6], "supercells": {"small": {"atoms": 64, "nearest_image_Å": 11.3}, "main": {"atoms": 216, "nearest_image_Å": 17.0, "matrix": [[3, 6, 3], [3, 0, 3], [3, 0, -3]], "k_point": [0.23, -0.23, -0.25]}, "large": {"atoms": 440, "nearest_image_Å": 23.7}}}, "run_times": ["search of many r²SCAN relaxations, four at a time, in the small cell, 5 runs (64 atoms): 621 to 1,350 s each on 16 vCPUs (AMD EPYC).", "r²SCAN relaxation, in the main cell: 79 s on 32 vCPUs (AMD EPYC).", "r²SCAN relaxation, in the main cell, 5 runs: 6 to 9 s each on one H100.", "HSE06 band edges, in the primitive cell (2 atoms): 10 s on 32 vCPUs (AMD EPYC).", "r²SCAN band edges, in the primitive cell, 2 runs (2 atoms): 6 to 20 s each on 32 vCPUs (AMD EPYC).", "HSE06 relaxation, in the main cell, 2 runs: 16 to 18 s each on one H100.", "r²SCAN single point, in the main cell on 2×2×2 k-points: 239 s on 32 vCPUs (AMD EPYC).", "r²SCAN single point, in the main cell on 2×2×2 k-points, 2 runs: 11 s each on one H100.", "r²SCAN single point, in the main cell: 5 s on one H100.", "r²SCAN relaxation, in the large cell, 2 runs: 14 to 17 s each on one H100."]}